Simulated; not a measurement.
{"material": "Al0.67Sc0.33N with In on 2.08% of the cation sites, stress-free", "series": ["Wurtzites with 1 In on cation sites, in a cell of 48 formula units, stress-free: the host changes", "Al0.67Sc0.33N with 1 X on cation sites, in a cell of 48 formula units, stress-free: the element X changes", "Al0.67Sc0.33N with n In on cation sites, in a cell of 48 formula units, stress-free: the number n changes"], "method": "Plane-wave PAW DFT in our DFT code, with static nuclei, in a neutral periodic cell of 48 formula units, Al31Sc16InN48. Structures were searched with the learned potential PET-MAD, which also proposed the steps, and relaxed on r²SCAN+rVV10's forces at the k-point (¼, ¼, ¼). Values in r²SCAN, PBEsol and LDA are each relaxed again in that functional, on its own lattice, and HSE06's are single points on the r²SCAN+rVV10 structures. Energies, gaps and charges are taken on four k-points that include Γ, after a search for lower electronic states, which also tries spin in the main method, and in the others if the gap is narrow. A gap is between the last filled and the first empty level there, a defect's included. The smooth cutoff is centred at 570 eV, or 510 eV in HSE06. The cell's size and c/a are free, and it keeps its hexagonal or cubic shape. The cations are in one fixed quasi-random arrangement. Coordinations are Hoppe's effective ones, with their weighted bond lengths. The layered structure is the wurtzite's own cell, relaxed with each column's mean buckling held at zero, so it needn't be a minimum. Rock salt and zinc blende have a quasi-random arrangement of their own. Two cells' levels are lined up by the mean electrostatic potential at their N atoms. There is no vibrational, surface or interface energy.", "known_errors": ["The checks against measurements give mean differences, for r²SCAN+rVV10 unless another method is named. Our marks were set beforehand. A value's is in brackets, and changes between compositions or stresses have to be within 50% of their size, with 80% going the right way.", "The lattice constant a, against AlScN and GaScN films: 0.8% off on 13 values (mark 1%); the changes are 31% off; 9 of 9 go the right way. This met our marks.", "The ratio c/a, against AlScN, AlBN, GaScN and ZnMgO films: 0.9% off on 20 values (mark 1.5%); the changes are 33% off; 12 of 12 go the right way. This met our marks.", "The HSE06 gap, against AlScN, AlBN, AlYN and ZnMgO films: 12% off on 13 values (mark 10%); the changes are 39% off; 7 of 8 go the right way. This missed our marks.", "The dopant's share past which rock salt is lower than wurtzite, against where it first appears in films: 33% off on 4 values (mark 25%). This missed our marks. It's 49% against 35 to 40% in AlScN, 37% against 58% in ZnMgO, and 19% against 30% in AlCrN.", "Other dopants weren't checked, nor the effects of vacancies or strain.", "VASP's r²SCAN+rVV10 differs by 1% on 7 energies (of 339 meV per formula unit on average).", "In undoped crystals, on 33 energies (of 350 meV per formula unit on average), the differences from the RPA are 3% for r²SCAN+rVV10, 5% for r²SCAN, 9% for PBEsol, 6% for LDA and 4% for HSE06.", "A doped cell's stress-free phases are searched twice, the second time harder. So a lower form may remain.", "Another quasi-random arrangement of the dopants changed 36 energies between phases by 5% on average, and 27 meV per formula unit at most."], "energy_over_the_wurtzite_phase_meV_per_formula_unit": {"layered hexagonal (held flat)": {"r²SCAN+rVV10": 78.4, "r²SCAN": 89.2, "PBEsol": 44.8, "LDA": 35.0, "HSE06": 78.1, "methods_agree_on_the_sign": "yes"}, "rock salt": {"r²SCAN+rVV10": 114.5, "r²SCAN": 160.2, "PBEsol": 42.3, "LDA": 19.9, "HSE06": 124.4, "methods_agree_on_the_sign": "yes"}, "zinc blende": {"r²SCAN+rVV10": 99.9, "r²SCAN": 98.5, "PBEsol": 95.3, "LDA": 99.2, "HSE06": 103.4, "methods_agree_on_the_sign": "yes"}}, "lowest_of_these": {"r²SCAN+rVV10": "wurtzite", "r²SCAN": "wurtzite", "PBEsol": "wurtzite", "LDA": "wurtzite", "HSE06": "wurtzite"}, "changes": {"from": "AlN with Sc on 33.3% of the cation sites, stress-free", "the layered hexagonal (held flat) phase's energy over the wurtzite phase's, in meV per formula unit": {"r²SCAN+rVV10": 2.8, "r²SCAN": 2.9, "PBEsol": 4.1, "LDA": 4.0, "HSE06": 4.0, "methods_agree_on_the_sign": "yes"}, "the rock salt phase's energy over the wurtzite phase's, in meV per formula unit": {"r²SCAN+rVV10": 12.6, "r²SCAN": 12.8, "PBEsol": 15.9, "LDA": 16.6, "HSE06": 15.4, "methods_agree_on_the_sign": "yes"}, "the zinc blende phase's energy over the wurtzite phase's, in meV per formula unit": {"r²SCAN+rVV10": -3.7, "r²SCAN": -3.6, "PBEsol": -3.6, "LDA": -4.0, "HSE06": -3.5, "methods_agree_on_the_sign": "yes"}, "the wurtzite phase's gap, in eV": {"r²SCAN+rVV10": 0.08, "r²SCAN": 0.07, "PBEsol": 0.09, "LDA": 0.09, "HSE06": 0.07, "methods_agree_on_the_sign": "yes"}, "the wurtzite phase's last filled and first empty levels, in eV": {"HSE06": [0.02, 0.1]}}, "phases": {"wurtzite": {"search": "PET-MAD relaxed 51 starts, of which 51 kept this phase, and r²SCAN+rVV10 refined 2.", "r²SCAN+rVV10": {"a_A": 3.269, "c_A": 5.014, "c_over_a": 1.534, "mean_u": 0.3944, "least_and_most_buckling_of_a_column_A": [0.35, 0.63], "volume_per_cation_site_A3": 23.21, "by_element": {"Al": {"coordination": 4.0, "bond_A": 1.909, "bader_charge_e": 2.49}, "Sc": {"coordination": 4.0, "bond_A": 2.074, "bader_charge_e": 1.88}, "In": {"coordination": 4.0, "bond_A": 2.121, "bader_charge_e": 1.5}, "N": {"coordination": 3.8, "bond_A": 1.951, "bader_charge_e": -2.27}}}, "r²SCAN": {"a_A": 3.272, "c_A": 5.032}, "PBEsol": {"a_A": 3.275, "c_A": 4.996}, "LDA": {"a_A": 3.252, "c_A": 4.941}, "gap_eV": {"r²SCAN+rVV10": 3.78, "r²SCAN": 3.82, "PBEsol": 3.28, "LDA": 3.23, "HSE06": 4.65}}, "layered hexagonal (held flat)": {"r²SCAN+rVV10": {"a_A": 3.439, "c_A": 4.293, "c_over_a": 1.249, "mean_u": 0.5, "least_and_most_buckling_of_a_column_A": [0.0, 0.0], "volume_per_cation_site_A3": 21.98, "by_element": {"Al": {"coordination": 4.6, "bond_A": 1.978, "bader_charge_e": 2.51}, "Sc": {"coordination": 4.8, "bond_A": 2.111, "bader_charge_e": 1.88}, "In": {"coordination": 4.7, "bond_A": 2.167, "bader_charge_e": 1.56}, "N": {"coordination": 4.6, "bond_A": 2.018, "bader_charge_e": -2.28}}}, "r²SCAN": {"a_A": 3.443, "c_A": 4.3}, "PBEsol": {"a_A": 3.444, "c_A": 4.282}, "LDA": {"a_A": 3.417, "c_A": 4.241}, "gap_eV": {"r²SCAN+rVV10": 1.98, "r²SCAN": 1.99, "PBEsol": 1.58, "LDA": 1.53, "HSE06": 2.81}, "last_filled_and_first_empty_levels'_shifts_from_the_wurtzite_phase_eV": {"HSE06": [1.3, -0.54]}}, "rock salt": {"search": "PET-MAD relaxed 51 starts, of which 51 kept this phase, and r²SCAN+rVV10 refined 2.", "r²SCAN+rVV10": {"a_A": 4.228, "volume_per_cation_site_A3": 18.89, "by_element": {"Al": {"coordination": 5.8, "bond_A": 2.07, "bader_charge_e": 2.52}, "Sc": {"coordination": 5.9, "bond_A": 2.165, "bader_charge_e": 1.9}, "In": {"coordination": 5.9, "bond_A": 2.198, "bader_charge_e": 1.68}, "N": {"coordination": 5.8, "bond_A": 2.1, "bader_charge_e": -2.3}}}, "r²SCAN": {"a_A": 4.234}, "PBEsol": {"a_A": 4.226}, "LDA": {"a_A": 4.191}, "gap_eV": {"r²SCAN+rVV10": 1.83, "r²SCAN": 1.85, "PBEsol": 1.35, "LDA": 1.29, "HSE06": 2.63}, "last_filled_and_first_empty_levels'_shifts_from_the_wurtzite_phase_eV": {"HSE06": [1.11, -0.92]}}, "zinc blende": {"search": "PET-MAD relaxed 51 starts, of which 51 kept this phase, and r²SCAN+rVV10 refined 2.", "r²SCAN+rVV10": {"a_A": 4.543, "volume_per_cation_site_A3": 23.44, "by_element": {"Al": {"coordination": 4.0, "bond_A": 1.912, "bader_charge_e": 2.48}, "Sc": {"coordination": 4.0, "bond_A": 2.073, "bader_charge_e": 1.87}, "In": {"coordination": 4.0, "bond_A": 2.128, "bader_charge_e": 1.46}, "N": {"coordination": 3.8, "bond_A": 1.954, "bader_charge_e": -2.26}}}, "r²SCAN": {"a_A": 4.55}, "PBEsol": {"a_A": 4.544}, "LDA": {"a_A": 4.507}, "gap_eV": {"r²SCAN+rVV10": 3.29, "r²SCAN": 3.32, "PBEsol": 2.81, "LDA": 2.81, "HSE06": 4.07}, "last_filled_and_first_empty_levels'_shifts_from_the_wurtzite_phase_eV": {"HSE06": [-0.18, -0.76]}}}, "r²SCAN+rVV10_structure_of_the_wurtzite_phase": {"cell_A": [[9.808, 0.0, 0.0], [0.0, 11.325, 0.0], [0.0, 0.0, 10.028]], "fractional_positions": {"Al": "0.9985 0.0112 0.0018; 0.1665 0.2433 0.0005; 0.9971 0.1607 0.2516; 0.9935 0.0069 0.5035; 0.1535 0.2529 0.5029; 0.9947 0.1696 0.7526; 0.1647 0.4111 0.7545; 0.1593 0.9284 0.2557; 0.9914 0.4929 0.5167; 0.9947 0.6676 0.7465; 0.1599 0.9238 0.7514; 0.3337 0.1692 0.2619; 0.5065 0.4093 0.2586; 0.5105 0.2490 0.4995; 0.3392 0.4947 0.0071; 0.5024 0.7468 0.9980; 0.5094 0.9203 0.2589; 0.5134 0.7508 0.5056; 0.5053 0.9122 0.7458; 0.8319 0.2457 0.9993; 0.6687 0.1618 0.2585; 0.6735 0.9987 0.5046; 0.8327 0.2482 0.5052; 0.6739 0.1638 0.7474; 0.8291 0.4115 0.7517; 0.6601 0.4973 0.9985; 0.8339 0.9247 0.2581; 0.6769 0.5019 0.5059; 0.8280 0.7522 0.5129; 0.6716 0.6673 0.7526; 0.8388 0.9235 0.7475", "Sc": "0.1621 0.4067 0.2405; 0.9964 0.4928 0.9779; 0.1629 0.7571 0.9907; 0.1608 0.7557 0.5018; 0.3343 0.9987 0.0053; 0.5021 0.2528 0.0012; 0.3366 0.9991 0.4841; 0.3302 0.1643 0.7348; 0.5054 0.4170 0.7397; 0.3391 0.6729 0.2402; 0.3314 0.4950 0.4871; 0.3362 0.6668 0.7484; 0.6694 0.9996 0.9956; 0.8279 0.4081 0.2482; 0.8307 0.7573 0.9863; 0.6663 0.6689 0.2459", "In": "0.9948 0.6700 0.2568", "N": "0.9964 0.0025 0.1938; 0.1657 0.2284 0.1914; 0.9939 0.1677 0.4428; 0.1443 0.4124 0.4476; 0.9993 0.0077 0.6920; 0.1477 0.2546 0.6913; 0.9989 0.1732 0.9433; 0.1832 0.4056 0.9494; 0.9940 0.4970 0.1821; 0.1683 0.7706 0.2014; 0.9833 0.6569 0.4732; 0.1477 0.9287 0.4420; 0.9977 0.4962 0.7124; 0.1544 0.7587 0.7117; 0.9972 0.6659 0.9335; 0.1543 0.9334 0.9396; 0.3378 0.0030 0.2255; 0.5024 0.2448 0.2131; 0.3307 0.1859 0.4554; 0.5208 0.4119 0.4513; 0.3340 0.9831 0.6948; 0.5160 0.2409 0.6887; 0.3268 0.1689 0.9421; 0.4983 0.4255 0.9447; 0.3461 0.4887 0.2041; 0.5045 0.7691 0.1850; 0.3471 0.6769 0.4540; 0.5214 0.9099 0.4466; 0.3187 0.4923 0.6921; 0.5174 0.7517 0.6931; 0.3413 0.6581 0.9630; 0.5004 0.9025 0.9335; 0.6682 0.0028 0.2061; 0.8320 0.2321 0.1898; 0.6718 0.1626 0.4486; 0.8330 0.4123 0.4585; 0.6704 0.9995 0.6965; 0.8332 0.2485 0.6943; 0.6756 0.1703 0.9348; 0.8131 0.4055 0.9422; 0.6543 0.4924 0.1876; 0.8280 0.7713 0.1923; 0.6723 0.6655 0.4545; 0.8360 0.9167 0.4511; 0.6837 0.5088 0.6935; 0.8323 0.7560 0.7052; 0.6565 0.6581 0.9437; 0.8484 0.9313 0.9333"}}, "run_times": ["one phase's search with PET-MAD, and its r²SCAN+rVV10 relaxations in our DFT code, 6 runs (96 atoms): 123 to 201 s each on 8 vCPUs (AMD EPYC).", "one route's r²SCAN+rVV10 relaxations and elastic bands in our DFT code, with starts and steps from PET-MAD (96 atoms): 721 s on 8 vCPUs (AMD EPYC).", "r²SCAN+rVV10 single points in our DFT code, with a search for lower electronic states and Bader charges (96 atoms): 532 s on 16 vCPUs (AMD EPYC).", "the phases, bands and saddle relaxed again in r²SCAN, in our DFT code, with steps from PET-MAD (96 atoms): 778 s on 8 vCPUs (AMD EPYC).", "r²SCAN single points in our DFT code, with a search for lower electronic states (96 atoms): 172 s on 16 vCPUs (AMD EPYC).", "the phases, bands and saddle relaxed again in PBEsol, in our DFT code, with steps from PET-MAD (96 atoms): 664 s on 8 vCPUs (AMD EPYC).", "PBEsol single points in our DFT code, with a search for lower electronic states (96 atoms): 32 s on 16 vCPUs (AMD EPYC).", "the phases, bands and saddle relaxed again in LDA, in our DFT code, with steps from PET-MAD (96 atoms): 666 s on 8 vCPUs (AMD EPYC).", "LDA single points in our DFT code, with a search for lower electronic states (96 atoms): 43 s on 16 vCPUs (Intel Xeon).", "HSE06 single points in our DFT code, with a search for lower electronic states (96 atoms): 34 s on one H200."]}